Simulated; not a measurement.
{"formula": "GaTe", "space_group": "P6_3/mmc", "property": "spin–orbit splittings at the band edges", "method": {"name": "r²SCAN with spin–orbit coupling", "program": "dft", "known_error": "In our tests on 11 semiconductors with no atom heavier than tellurium, r²SCAN's split-off energies were typically 5% under the measured ones (in Carrier and Wei, arXiv:cond-mat/0403409), while its gaps are usually too narrow, and its spin splittings have had only one test against measurement (Sakano et al., arXiv:1205.3005)."}, "notes": ["The bands, and so the gap, were made self-consistent with spin–orbit coupling, with no atom moved.", "The crystal has an inversion, which with time reversal keeps every level twofold, so no band's spins are split.", "The remaining notes are on the crystal's structure and ground state.", "Without spin–orbit coupling, a narrow gap in r²SCAN+rVV10 of a compound of Sb, Te, Hg or Tl can be too wide as well as too narrow."], "structure": {"cell": {"a": 4.068, "c": 16.987}, "sites": [["Ga", "4f", "1/3", "2/3", 0.1786], ["Te", "4f", "1/3", "2/3", 0.6044]], "relaxed_in": "r²SCAN+rVV10", "starting_structure": "a calculated one from the Materials Project"}, "values": {"r²SCAN_gap_without_the_coupling_eV": 0.54, "r²SCAN_gap_with_the_coupling_eV": 0.44, "valence_top_at": "Γ", "conduction_bottom_at": "M", "valence_spin_splitting_meV": 0, "valence_spin_splitting_coefficient_α_eV_Å": 0, "conduction_spin_splitting_meV": 0, "conduction_spin_splitting_coefficient_α_eV_Å": 0}, "measured": ["Measured on GaTe (P63/mmc): smallest direct gap 1.45 eV (film, optical transmission)."], "ground_state": {"method": "r²SCAN+rVV10", "program": "dft", "energy_above_hull_meV_per_atom": 0, "magnetic_order": "none"}, "notes_on_the_results": {"notes": ["Without the coupling, neither edge is a threefold level that lies clear of the other bands, so no split-off energy is given."]}, "run_times": {"this_property": ["r²SCAN single point, 2 runs (8 atoms): 4 s (72 k-points) and 5 s (243 k-points) on 4 vCPUs (AMD EPYC).", "r²SCAN single point with band energies, 3 runs (8 atoms, 128 k-points): from 6 s (bands at 10 k-points) to 14 s (bands at 79 k-points) on 4 vCPUs (AMD EPYC), summing to 27 s.", "r²SCAN+SOC single point with band energies (8 atoms, 98 k-points, with a search for the band edges): 1.7 min on 16 vCPUs (Intel Xeon).", "Together these used 29 vCPU-minutes."]}}